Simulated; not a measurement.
{"formula": "AgBiCdF6", "space_group": "P-6", "property": "effective masses", "method": {"name": "r²SCAN without spin–orbit coupling or phonons, as the bare bands' conductivity masses, averaged over each edge's carriers at 300 K", "program": "The DFT code and BoltzTraP2 26.3.1"}, "notes": ["A carrier's mass is the harmonic mean over directions.", "The distance to the next band is the least at one k-point, among the states within 0.1 eV of the edge.", "Spin–orbit coupling on its heavy atoms can change the masses markedly.", "Coordinates of k are in the reciprocal axes of the conventional cell.", "The remaining notes are on the crystal's structure and ground state.", "r²SCAN puts Cu's and Ag's filled d levels too high, so such a compound's gap is typically 1 to 2 eV too narrow, and can close.", "With spin–orbit coupling a gap in r²SCAN is usually too narrow, so it needn't be nearer the real one than the gap without."], "caution": "Some of these results are doubtful; see the notes after them.", "values": {"electron_mass_mₑ": 1.1, "electron_masses_by_direction_mₑ": {"in the ab plane": 1.5, "along c": 0.75}, "electron_density_of_states_mass_mₑ": 2.4, "effective_density_of_conduction_states_at_300_K_per_cm3": 9.4e+19, "conduction_bottom_at": "M", "distance_to_the_next_conduction_band_eV": 1.13, "hole_mass_mₑ": 16, "hole_masses_by_direction_mₑ": {"in the ab plane": 46, "along c": 7.0}, "hole_density_of_states_mass_mₑ": 22, "effective_density_of_valence_states_at_300_K_per_cm3": 2.6e+21, "valence_top_at": "near k = (0.06, 0.34, 0.5)", "distance_to_the_next_valence_band_eV": 0.0}, "structure": {"cell": {"a": 6.187, "c": 3.547}, "sites": [["Ag", "1a", 0, 0, 0], ["Bi", "1c", "1/3", "2/3", 0], ["Cd", "1f", "2/3", "1/3", 0.5], ["F", "3j", 0.413, 0.0848, 0], ["F", "3k", 0.0896, 0.7045, 0.5]], "relaxed_in": "r²SCAN", "starting_structure": "a calculated one, made by putting other elements into a structure from the Materials Project or the Crystallography Open Database and relaxing it with the learned potential PET-OMat"}, "ground_state": {"method": "r²SCAN", "program": "dft", "energy_above_hull_meV_per_atom": 0, "magnetic_order": "none"}, "notes_on_the_results": {"notes": ["The remaining notes are on the crystal's structure and ground state.", "The crystal's relaxation began in space group P3 with 9 atoms in the primitive cell, and ended within 0.03 Å of the higher symmetry of space group P-6."], "on_the_method": {"known_error": "We have no test on bands as narrow as its holes', whose masses depend strongly on the functional, and whose real carriers often hop as small polarons."}}, "run_times": {"this_property": ["r²SCAN single point with band energies, 2 runs (9 atoms, 112 k-points): 12 s (bands at 1 k-point) and 24 s (bands at 92 k-points) on 4 vCPUs (Intel Xeon).", "r²SCAN single point with band energies, 4 runs (9 atoms, 112 k-points): from 12 s (bands at 259 k-points) to 16 s (bands at 320 k-points) on 16 vCPUs (Intel Xeon), summing to 57 s.", "BoltzTraP2, band interpolation and Boltzmann transport (9 atoms, 5 bands, 606 irreducible k-points): 10 s on 4 vCPUs (Intel Xeon).", "Together these used 18 vCPU-minutes."]}}